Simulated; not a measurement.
{"material": "amorphous SiO₂/largely crystalline HfO₂ with an oxide layer of 75% Ga and 25% La", "family": "dipole layers between amorphous silica and largely crystalline hafnia", "design": {"dopant": "Ga", "codopant": "La", "share": 25}, "added_cations_1e14_per_cm2": {"Ga": 5.44, "La": 1.81}, "method": "Learned potentials made this structure. NEP89 quenched the two films, and PET-MAD relaxed them, and then, with every mass set to 25 u, melted the middle of the stack at 5000 K, held it at 3200 K for 4.5 ps, cooled it to 1400 K in 9 ps and then to 100 K, and relaxed it. r²SCAN at 500 eV (PAW, Γ point, dipole correction) then relaxed it for up to 12 steps, towards 0.12 eV/Å. Atoms tagged 0 stayed where the potentials put them, and those tagged 2 moved as one body. The undoped stacks' and crystalline oxides' values were calculated beforehand in the DFT code, with the same PAW files. A threshold shift is the vacuum step of a blank, which is the same stack with a layer of HfO₂, less this stack's.", "check_against_measurements": "This method missed its check: for six elements, differences between mean shifts were 0.32 V off, where 0.25 was allowed and predicting no change gives 0.44. That supports a large change's direction, and not its size. The other quantities are unchecked. No measured shift was compared for Ga.", "limits": "There is no silicon channel, gate metal or fixed charge, and the layer was put at the interface by hand. The potentials have no explicit long-range electrostatics. PET-MAD's energies favour large dipoles more than r²SCAN's do, so it probably exaggerates differences between layers. The slab's free faces can set its gap. The melt's height is fixed by an assumed volume for each oxide, which the added thickness mostly repeats.", "note": "This is one small glass. Its step scatters from glass to glass by 0.6 to 1.2 V, depending on the layer, so only the mean of many is a prediction. A state's shares are as the DFT code divides it among the atoms, and another division would give other shares.", "zero_of_the_shifts": "The blank only adds HfO₂ to HfO₂, which should shift nothing, yet its vacuum step lies 0.26 ± 0.05 V from that of the stack with no layer, for an unknown cause. So the zero of these shifts is unsure by about that much, and those from the blank were mostly more negative than the measured ones. This layer's mean shift is negative from the blank and positive from the stack with no layer, so the calculation doesn't show which way it moves a threshold.", "threshold_shift_of_all_cells_V": {"mean": -0.151, "standard_error": 0.07, "cells": 128, "mean_from_the_stack_with_no_layer": 0.114}, "r2SCAN": {"vacuum_step_hafnia_less_silica_eV": -1.531, "slab_gap_eV": 3.68, "highest_filled_state_shares": {"Si": 0.02, "O": 0.95, "Hf": 0.0, "Ga": 0.01, "La": 0.02}, "lowest_empty_state_shares": {"Si": 0.07, "O": 0.55, "Hf": 0.06, "Ga": 0.28, "La": 0.04}, "threshold_shift_V": -0.264, "largest_force_left_eV_per_angstrom": 0.101, "dopants": {"Ga": {"effective_coordination_number": 3.94, "oxygen_bond_angstrom": 1.866, "share_of_its_oxygens_on_Si": 0.43, "share_of_its_oxygens_on_Hf": 0.61}, "La": {"effective_coordination_number": 4.89, "oxygen_bond_angstrom": 2.413, "share_of_its_oxygens_on_Si": 0.44, "share_of_its_oxygens_on_Hf": 0.44}}, "Si_O_Si_bridges": 42, "oxygens_on_one_Si": 12, "O_O_bonds": 0}, "structure_from_the_learned_potentials": {"cell_angstrom": [10.5, 10.5, 29.0], "elements": "Si O O Si O O Si O O O O O O O O O O O Si Si O Si O O O O Si Si O O Si O O Si Si O Si O Si Si O O O O Si Si O O O O O O O Si Si O O O Si Si Si O O Si O O O Si O O O Si O O O O Hf O O O O Hf O O O O Hf O O O O O O Hf O Hf O O Hf O O O O Hf Hf Hf Hf Hf O Hf Hf Hf Hf O Hf Hf Hf O Hf O O O O Hf O Hf O O O O O O O O O O Hf O O Hf O Hf O O Ga La O O O O O O Ga O O Ga O O Ga Ga O Ga La O", "tags": "00100110100011011001000010011011101100100111100001101101110010010111010111121121111211222212122221221222112121112122112211122111221212221122211211111111111111111111", "positions_angstrom": [[9.808, 4.388, 6.232], [6.827, 3.411, 8.026], [8.054, 0.389, 17.899], [0.954, 9.727, 6.68], [6.502, 7.398, 5.684], [4.68, 6.887, 10.318], [2.927, 4.432, 9.313], [2.878, 5.903, 8.588], [8.821, 7.578, 9.973], [0.759, 0.532, 5.694], [5.803, 4.938, 6.236], [9.678, 7.114, 7.688], [6.238, 7.895, 12.829], [8.264, 1.852, 11.843], [9.866, 4.404, 7.847], [3.313, 8.563, 9.226], [0.383, 1.686, 11.913], [4.779, 7.23, 7.521], [6.358, 0.833, 6.668], [9.587, 1.896, 10.92], [8.28, 4.0, 5.838], [10.03, 7.358, 6.125], [0.396, 3.266, 5.74], [7.738, 0.859, 7.567], [6.266, 4.609, 10.398], [0.888, 8.255, 5.999], [6.811, 3.658, 6.43], [10.439, 7.336, 10.289], [1.978, 9.709, 11.448], [4.859, 0.7, 7.384], [0.102, 4.32, 9.244], [0.219, 7.281, 11.875], [0.689, 6.006, 14.259], [3.263, 0.778, 7.818], [5.834, 3.433, 9.349], [2.939, 4.276, 10.885], [3.914, 7.117, 8.864], [10.159, 9.804, 7.702], [6.626, 1.919, 11.85], [6.037, 6.415, 6.879], [4.265, 3.652, 8.845], [1.346, 8.624, 13.841], [6.059, 2.088, 10.299], [1.552, 3.712, 8.889], [6.249, 4.797, 12.01], [0.844, 1.93, 6.545], [7.196, 6.24, 8.038], [6.655, 10.052, 5.687], [10.175, 5.834, 5.558], [6.109, 0.79, 12.84], [0.268, 5.8, 9.866], [2.39, 1.992, 7.108], [0.84, 8.528, 9.624], [2.464, 9.657, 12.975], [7.415, 8.677, 6.081], [3.886, 8.971, 12.992], [9.775, 3.352, 10.251], [2.76, 0.531, 9.404], [9.21, 0.554, 8.214], [8.287, 7.394, 8.456], [1.27, 1.974, 13.238], [6.299, 2.237, 5.823], [8.869, 8.301, 5.437], [2.187, 9.5, 9.858], [10.222, 1.77, 7.744], [2.633, 6.581, 12.688], [9.508, 4.49, 15.993], [7.546, 7.057, 13.315], [7.6, 8.695, 7.723], [9.306, 0.694, 9.838], [2.43, 9.941, 7.348], [1.146, 7.083, 13.157], [0.957, 5.144, 17.959], [8.069, 1.618, 15.147], [6.176, 5.853, 19.791], [6.163, 9.105, 23.552], [6.13, 4.243, 18.161], [2.57, 9.196, 16.274], [2.665, 9.108, 23.554], [9.775, 2.792, 19.697], [7.68, 8.373, 18.233], [9.58, 9.466, 18.236], [6.427, 4.267, 16.071], [4.41, 6.702, 21.549], [7.414, 6.743, 14.916], [4.4, 0.351, 17.897], [4.408, 2.704, 23.126], [9.661, 6.666, 23.511], [0.912, 9.427, 21.741], [2.662, 3.853, 23.563], [9.896, 10.042, 15.964], [6.159, 1.412, 23.497], [0.967, 10.407, 18.165], [2.662, 0.042, 22.02], [0.904, 1.457, 21.541], [6.164, 0.043, 22.024], [4.408, 1.452, 21.54], [0.085, 2.387, 17.298], [9.663, 0.046, 22.027], [9.663, 9.11, 23.558], [9.619, 5.479, 19.826], [4.413, 9.425, 21.735], [7.912, 1.456, 21.544], [4.413, 7.958, 23.13], [0.906, 1.54, 19.353], [7.917, 1.699, 19.472], [0.909, 2.704, 23.131], [0.85, 4.221, 15.181], [6.156, 3.853, 23.553], [0.86, 6.731, 19.298], [8.052, 6.833, 19.446], [9.624, 4.101, 18.133], [7.914, 7.959, 23.131], [4.823, 8.348, 18.42], [6.16, 5.293, 22.03], [2.66, 5.294, 22.036], [4.211, 6.73, 19.454], [2.574, 2.78, 19.0], [0.912, 7.961, 23.136], [9.66, 1.414, 23.501], [4.276, 5.303, 18.047], [2.732, 0.39, 19.909], [7.981, 5.605, 17.82], [9.662, 5.296, 22.037], [7.915, 6.705, 21.548], [2.904, 9.558, 18.161], [9.621, 0.269, 19.899], [6.197, 0.336, 19.781], [7.912, 4.179, 21.743], [7.916, 9.427, 21.738], [2.568, 5.549, 19.959], [2.662, 6.666, 23.507], [7.864, 3.068, 17.984], [2.658, 1.411, 23.491], [0.911, 4.18, 21.748], [6.165, 6.663, 23.501], [6.22, 9.791, 17.858], [4.94, 2.745, 17.579], [4.407, 4.176, 21.738], [7.91, 2.707, 23.13], [9.659, 3.856, 23.563], [4.443, 1.75, 19.357], [0.24, 7.887, 17.375], [0.908, 6.707, 21.553], [2.692, 4.286, 17.905], [5.877, 2.143, 15.393], [4.888, 5.458, 12.658], [2.022, 3.483, 13.353], [9.756, 8.014, 19.697], [6.161, 10.202, 15.947], [0.315, 2.26, 14.546], [6.118, 2.946, 19.806], [9.682, 1.438, 15.948], [2.47, 7.951, 19.306], [8.716, 8.151, 13.268], [3.12, 4.812, 12.524], [7.551, 5.634, 12.481], [2.239, 0.69, 13.543], [0.862, 8.882, 15.881], [4.591, 7.468, 12.1], [6.243, 3.304, 12.679], [7.876, 5.353, 15.892], [7.536, 9.905, 14.101], [2.509, 4.024, 16.096]]}, "structure_after_r2SCAN": {"cell_angstrom": [10.5, 10.5, 29.0], "elements": "Si O O Si O O Si O O O O O O O O O O O Si Si O Si O O O O Si Si O O Si O O Si Si O Si O Si Si O O O O Si Si O O O O O O O Si Si O O O Si Si Si O O Si O O O Si O O O Si O O O O Hf O O O O Hf O O O O Hf O O O O O O Hf O Hf O O Hf O O O O Hf Hf Hf Hf Hf O Hf Hf Hf Hf O Hf Hf Hf O Hf O O O O Hf O Hf O O O O O O O O O O Hf O O Hf O Hf O O Ga La O O O O O O Ga O O Ga O O Ga Ga O Ga La O", "tags": "00100110100011011001000010011011101100100111100001101101110010010111010111121121111211222212122221221222112121112122112211122111221212221122211211111111111111111111", "positions_angstrom": [[9.808, 4.388, 6.232], [6.827, 3.411, 8.026], [7.928, 0.608, 17.597], [0.954, 9.727, 6.68], [6.502, 7.398, 5.684], [4.682, 6.902, 10.304], [2.93, 4.436, 9.319], [2.878, 5.903, 8.588], [8.833, 7.596, 9.96], [0.759, 0.532, 5.694], [5.803, 4.938, 6.236], [9.678, 7.114, 7.688], [6.256, 8.056, 12.612], [8.243, 1.819, 11.831], [9.866, 4.404, 7.847], [3.334, 8.576, 9.219], [0.384, 1.739, 11.836], [4.779, 7.23, 7.521], [6.358, 0.833, 6.668], [9.56, 1.912, 10.893], [8.28, 4.0, 5.838], [10.03, 7.358, 6.125], [0.396, 3.266, 5.74], [7.738, 0.859, 7.567], [6.256, 4.675, 10.332], [0.888, 8.255, 5.999], [6.811, 3.658, 6.43], [10.456, 7.355, 10.235], [1.934, 9.764, 11.385], [4.859, 0.7, 7.384], [0.088, 4.322, 9.249], [0.268, 7.32, 11.805], [0.708, 6.158, 14.209], [3.263, 0.778, 7.818], [5.83, 3.469, 9.329], [3.008, 4.339, 10.89], [3.914, 7.117, 8.864], [10.159, 9.804, 7.702], [6.614, 2.014, 11.814], [6.037, 6.415, 6.879], [4.265, 3.652, 8.845], [1.326, 8.754, 13.724], [6.058, 2.137, 10.274], [1.545, 3.696, 8.952], [6.264, 4.918, 11.933], [0.844, 1.93, 6.545], [7.196, 6.24, 8.038], [6.655, 10.052, 5.687], [10.175, 5.834, 5.558], [5.985, 0.946, 12.803], [0.265, 5.807, 9.845], [2.39, 1.992, 7.108], [0.863, 8.528, 9.552], [2.466, 9.781, 12.895], [7.415, 8.677, 6.081], [3.887, 9.095, 12.91], [9.699, 3.376, 10.228], [2.782, 0.546, 9.391], [9.21, 0.554, 8.214], [8.287, 7.394, 8.456], [1.271, 2.092, 13.145], [6.299, 2.237, 5.823], [8.869, 8.301, 5.437], [2.19, 9.515, 9.815], [10.222, 1.77, 7.744], [2.679, 6.703, 12.642], [9.374, 4.593, 15.72], [7.581, 7.241, 13.085], [7.6, 8.695, 7.723], [9.298, 0.693, 9.832], [2.43, 9.941, 7.348], [1.183, 7.195, 13.089], [0.803, 5.345, 17.598], [7.977, 1.789, 14.901], [6.043, 6.089, 19.482], [6.019, 9.352, 23.232], [5.99, 4.475, 17.848], [2.467, 9.445, 16.019], [2.521, 9.355, 23.233], [9.621, 3.02, 19.421], [7.549, 8.584, 17.929], [9.44, 9.681, 17.956], [6.293, 4.479, 15.763], [4.266, 6.949, 21.229], [7.466, 6.987, 14.697], [4.29, 0.583, 17.585], [4.264, 2.951, 22.805], [9.517, 6.913, 23.19], [0.768, 9.674, 21.42], [2.518, 4.1, 23.243], [9.771, 10.208, 15.717], [6.015, 1.658, 23.176], [0.833, 10.604, 17.895], [2.518, 0.289, 21.7], [0.76, 1.704, 21.22], [6.02, 0.29, 21.703], [4.264, 1.699, 21.22], [-0.018, 2.58, 17.072], [9.519, 0.293, 21.706], [9.519, 9.357, 23.238], [9.493, 5.71, 19.512], [4.269, 9.672, 21.414], [7.768, 1.702, 21.224], [4.269, 8.205, 22.81], [0.764, 1.768, 19.043], [7.772, 1.926, 19.164], [0.765, 2.951, 22.81], [0.797, 4.343, 15.073], [6.012, 4.1, 23.233], [0.713, 6.968, 18.947], [7.917, 7.05, 19.13], [9.466, 4.315, 17.863], [7.77, 8.206, 22.811], [4.686, 8.578, 18.128], [6.016, 5.54, 21.709], [2.516, 5.541, 21.716], [4.084, 6.966, 19.139], [2.442, 3.007, 18.773], [0.768, 8.208, 22.815], [9.516, 1.661, 23.181], [4.165, 5.559, 17.73], [2.607, 0.615, 19.596], [7.859, 5.81, 17.522], [9.518, 5.543, 21.716], [7.771, 6.952, 21.228], [2.799, 9.789, 17.896], [9.476, 0.499, 19.588], [6.062, 0.562, 19.482], [7.768, 4.426, 21.423], [7.772, 9.674, 21.418], [2.426, 5.748, 19.598], [2.518, 6.912, 23.186], [7.723, 3.273, 17.671], [2.514, 1.658, 23.171], [0.767, 4.427, 21.428], [6.021, 6.91, 23.181], [6.091, 9.994, 17.576], [4.796, 2.984, 17.298], [4.263, 4.423, 21.418], [7.766, 2.954, 22.81], [9.515, 4.102, 23.242], [4.312, 1.983, 19.048], [0.139, 8.068, 17.114], [0.764, 6.954, 21.232], [2.574, 4.536, 17.723], [5.765, 2.287, 15.144], [4.926, 5.556, 12.643], [1.996, 3.601, 13.265], [9.616, 8.236, 19.402], [6.066, 10.363, 15.675], [0.28, 2.367, 14.415], [5.984, 3.19, 19.504], [9.56, 1.623, 15.737], [2.34, 8.163, 19.009], [8.741, 8.332, 12.983], [3.152, 4.93, 12.511], [7.576, 5.779, 12.328], [2.26, 0.822, 13.441], [0.766, 9.073, 15.653], [4.578, 7.58, 12.044], [6.321, 3.432, 12.613], [7.778, 5.505, 15.594], [7.557, 10.05, 13.916], [2.471, 4.143, 15.934]]}, "run_times": ["melt and quench of 2 cells with the learned potential PET-MAD, 64 runs (164 atoms): 2,254 to 5,695 s each on 4 vCPUs (AMD EPYC, Intel Xeon).", "r²SCAN relaxation, 128 runs (164 atoms): 129 to 1,368 s each on 16 vCPUs (AMD EPYC, Intel Xeon).", "HSE06 single point, 4 runs (164 atoms): 398 to 776 s each on 16 vCPUs (AMD EPYC)."]}